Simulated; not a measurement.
{"series": "Responses to fields and strains: GaN with 8 X on cation sites and 8 Ti on cation sites, in a cell of 48 formula units, as a film at 0% strain", "what_changes": "the element X", "about": "These values are gathered from the members' own records, and the series may have further members that aren't given here. A pair of members is compared in the methods that have both. The methods disagree on it if two put it in opposite orders, each by more than any stated margin, and it's otherwise too close to tell if one is within that margin. Signs are counted likewise. A percentage is null where the mean size is within the margin. Agreement between methods doesn't show that they're right.", "quantities": [{"quantity": "the wurtzite phase's static permittivity along c", "methods_and_checks": ["DFT, for one domain at 0 K, from structures that the learned potential PET-MAD proposed. Each functional has its own relaxations. Against measurements, the static permittivity of stress-free cells in r²SCAN+rVV10 had errors of +0 to +1% (2 values) in GaN."], "members": [{"member": "Mg", "r²SCAN+rVV10": 12.48, "r²SCAN": 12.58, "PBEsol": 13.41, "LDA": 12.98}, {"member": "Ca", "r²SCAN+rVV10": 13.84, "r²SCAN": 14.1, "PBEsol": 14.77, "LDA": 14.23}, {"member": "Zn", "r²SCAN+rVV10": 13.14, "r²SCAN": 13.27, "PBEsol": 14.15, "LDA": 13.66}], "agreement": {"margin": 0.05, "all methods": {"on_each_member's_sign": {"agree": 3, "disagree": 0}, "on_each_pair's_order": {"agree": 3, "disagree": 0}}, "r²SCAN against r²SCAN+rVV10": {"on_each_member's_sign": {"agree": 3, "disagree": 0}, "on_each_pair's_order": {"agree": 3, "disagree": 0}, "mean_difference": 0.163, "mean_absolute_difference_as_percent_of_the_mean_size": 1.2, "mean_absolute_difference_in_changes_between_members_as_percent_of_their_mean_size": 11.8}, "PBEsol against r²SCAN+rVV10": {"on_each_member's_sign": {"agree": 3, "disagree": 0}, "on_each_pair's_order": {"agree": 3, "disagree": 0}, "mean_difference": 0.957, "mean_absolute_difference_as_percent_of_the_mean_size": 7.3, "mean_absolute_difference_in_changes_between_members_as_percent_of_their_mean_size": 5.9}, "LDA against r²SCAN+rVV10": {"on_each_member's_sign": {"agree": 3, "disagree": 0}, "on_each_pair's_order": {"agree": 3, "disagree": 0}, "mean_difference": 0.47, "mean_absolute_difference_as_percent_of_the_mean_size": 3.6, "mean_absolute_difference_in_changes_between_members_as_percent_of_their_mean_size": 9.6}}}, {"quantity": "the wurtzite phase's e33, in C/m²", "methods_and_checks": ["DFT, for one domain at 0 K, from structures that the learned potential PET-MAD proposed. Each functional has its own relaxations. This quantity wasn't checked against measurements in GaN."], "members": [{"member": "Mg", "r²SCAN+rVV10": 1.15, "r²SCAN": 1.07, "PBEsol": 1.14, "LDA": 1.23}, {"member": "Ca", "r²SCAN+rVV10": 1.16, "r²SCAN": 1.05, "PBEsol": 1.15, "LDA": 1.28}, {"member": "Zn", "r²SCAN+rVV10": 0.97, "r²SCAN": 0.89, "PBEsol": 0.96, "LDA": 1.05}], "agreement": {"margin": 0.015, "all methods": {"on_each_member's_sign": {"agree": 3, "disagree": 0}, "on_each_pair's_order": {"agree": 2, "disagree": 1}}, "r²SCAN against r²SCAN+rVV10": {"on_each_member's_sign": {"agree": 3, "disagree": 0}, "on_each_pair's_order": {"agree": 2, "disagree": 0, "too_close_to_tell": 1}, "mean_difference": -0.09, "mean_absolute_difference_as_percent_of_the_mean_size": 8.2, "mean_absolute_difference_in_changes_between_members_as_percent_of_their_mean_size": 15.8}, "PBEsol against r²SCAN+rVV10": {"on_each_member's_sign": {"agree": 3, "disagree": 0}, "on_each_pair's_order": {"agree": 2, "disagree": 0, "too_close_to_tell": 1}, "mean_difference": -0.01, "mean_absolute_difference_as_percent_of_the_mean_size": 0.9, "mean_absolute_difference_in_changes_between_members_as_percent_of_their_mean_size": 0.0}, "LDA against r²SCAN+rVV10": {"on_each_member's_sign": {"agree": 3, "disagree": 0}, "on_each_pair's_order": {"agree": 2, "disagree": 0, "too_close_to_tell": 1}, "mean_difference": 0.0933, "mean_absolute_difference_as_percent_of_the_mean_size": 8.5, "mean_absolute_difference_in_changes_between_members_as_percent_of_their_mean_size": 21.1}}}, {"quantity": "the wurtzite phase's d33 with its plane clamped, in pm/V", "methods_and_checks": ["DFT, for one domain at 0 K, from structures that the learned potential PET-MAD proposed. Each functional has its own relaxations. This quantity wasn't checked against measurements in GaN."], "members": [{"member": "Mg", "r²SCAN+rVV10": 3.96, "r²SCAN": 3.71, "PBEsol": 4.17, "LDA": 4.24}, {"member": "Ca", "r²SCAN+rVV10": 4.81, "r²SCAN": 4.37, "PBEsol": 5.06, "LDA": 5.3}, {"member": "Zn", "r²SCAN+rVV10": 3.03, "r²SCAN": 2.8, "PBEsol": 3.16, "LDA": 3.23}], "agreement": {"margin": 0.05, "all methods": {"on_each_member's_sign": {"agree": 3, "disagree": 0}, "on_each_pair's_order": {"agree": 3, "disagree": 0}}, "r²SCAN against r²SCAN+rVV10": {"on_each_member's_sign": {"agree": 3, "disagree": 0}, "on_each_pair's_order": {"agree": 3, "disagree": 0}, "mean_difference": -0.307, "mean_absolute_difference_as_percent_of_the_mean_size": 7.8, "mean_absolute_difference_in_changes_between_members_as_percent_of_their_mean_size": 11.8}, "PBEsol against r²SCAN+rVV10": {"on_each_member's_sign": {"agree": 3, "disagree": 0}, "on_each_pair's_order": {"agree": 3, "disagree": 0}, "mean_difference": 0.197, "mean_absolute_difference_as_percent_of_the_mean_size": 5.0, "mean_absolute_difference_in_changes_between_members_as_percent_of_their_mean_size": 6.7}, "LDA against r²SCAN+rVV10": {"on_each_member's_sign": {"agree": 3, "disagree": 0}, "on_each_pair's_order": {"agree": 3, "disagree": 0}, "mean_difference": 0.323, "mean_absolute_difference_as_percent_of_the_mean_size": 8.2, "mean_absolute_difference_in_changes_between_members_as_percent_of_their_mean_size": 16.3}}}, {"quantity": "the wurtzite phase's thickness coupling kt², in %", "methods_and_checks": ["DFT, for one domain at 0 K, from structures that the learned potential PET-MAD proposed. Each functional has its own relaxations. This quantity wasn't checked against measurements in GaN."], "members": [{"member": "Mg", "r²SCAN+rVV10": 4.0, "r²SCAN": 3.5, "PBEsol": 3.9, "LDA": 4.3}, {"member": "Ca", "r²SCAN+rVV10": 4.4, "r²SCAN": 3.5, "PBEsol": 4.3, "LDA": 5.1}, {"member": "Zn", "r²SCAN+rVV10": 2.5, "r²SCAN": 2.1, "PBEsol": 2.4, "LDA": 2.7}], "agreement": {"margin": 0.15, "all methods": {"on_each_member's_sign": {"agree": 3, "disagree": 0}, "on_each_pair's_order": {"agree": 2, "disagree": 0, "too_close_to_tell": 1}}, "r²SCAN against r²SCAN+rVV10": {"on_each_member's_sign": {"agree": 3, "disagree": 0}, "on_each_pair's_order": {"agree": 2, "disagree": 0, "too_close_to_tell": 1}, "mean_difference": -0.6, "mean_absolute_difference_as_percent_of_the_mean_size": 16.5, "mean_absolute_difference_in_changes_between_members_as_percent_of_their_mean_size": 26.3}, "PBEsol against r²SCAN+rVV10": {"on_each_member's_sign": {"agree": 3, "disagree": 0}, "on_each_pair's_order": {"agree": 3, "disagree": 0}, "mean_difference": -0.1, "mean_absolute_difference_as_percent_of_the_mean_size": 2.8, "mean_absolute_difference_in_changes_between_members_as_percent_of_their_mean_size": 0.0}, "LDA against r²SCAN+rVV10": {"on_each_member's_sign": {"agree": 3, "disagree": 0}, "on_each_pair's_order": {"agree": 3, "disagree": 0}, "mean_difference": 0.4, "mean_absolute_difference_as_percent_of_the_mean_size": 11.0, "mean_absolute_difference_in_changes_between_members_as_percent_of_their_mean_size": 26.3}}}, {"quantity": "the wurtzite phase's C33, in GPa", "methods_and_checks": ["DFT, for one domain at 0 K, from structures that the learned potential PET-MAD proposed. Each functional has its own relaxations. Against measurements, the stiffness of stress-free cells in r²SCAN+rVV10 had errors of −2 to +5% (5 values) in GaN."], "members": [{"member": "Mg", "r²SCAN+rVV10": 291.0, "r²SCAN": 290.0, "PBEsol": 274.0, "LDA": 290.0}, {"member": "Ca", "r²SCAN+rVV10": 242.0, "r²SCAN": 240.0, "PBEsol": 228.0, "LDA": 241.0}, {"member": "Zn", "r²SCAN+rVV10": 320.0, "r²SCAN": 318.0, "PBEsol": 304.0, "LDA": 324.0}], "agreement": {"margin": 1.5, "all methods": {"on_each_member's_sign": {"agree": 3, "disagree": 0}, "on_each_pair's_order": {"agree": 3, "disagree": 0}}, "r²SCAN against r²SCAN+rVV10": {"on_each_member's_sign": {"agree": 3, "disagree": 0}, "on_each_pair's_order": {"agree": 3, "disagree": 0}, "mean_difference": -1.67, "mean_absolute_difference_as_percent_of_the_mean_size": 0.6, "mean_absolute_difference_in_changes_between_members_as_percent_of_their_mean_size": 1.3}, "PBEsol against r²SCAN+rVV10": {"on_each_member's_sign": {"agree": 3, "disagree": 0}, "on_each_pair's_order": {"agree": 3, "disagree": 0}, "mean_difference": -15.7, "mean_absolute_difference_as_percent_of_the_mean_size": 5.5, "mean_absolute_difference_in_changes_between_members_as_percent_of_their_mean_size": 3.8}, "LDA against r²SCAN+rVV10": {"on_each_member's_sign": {"agree": 3, "disagree": 0}, "on_each_pair's_order": {"agree": 3, "disagree": 0}, "mean_difference": 0.667, "mean_absolute_difference_as_percent_of_the_mean_size": 0.7, "mean_absolute_difference_in_changes_between_members_as_percent_of_their_mean_size": 6.4}}}]}